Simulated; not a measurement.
{"formula": "BiGaSeO6", "space_group": "P-31c", "property": "lattice thermal conductivity", "of": {"temperature_K": 300}, "method": {"name": "the phonons' Boltzmann equation with three-phonon, four-phonon and isotope scattering, and wave-like tunnelling between branches, on forces from r²SCAN", "program": "The DFT code, phono3py 4.13 and FourPhonon 1.3, with our own scripts for the force constants", "known_error": "In our test of r²SCAN near 300 K on 44 crystals that are bonded in three dimensions, it lay typically 13% above single crystals' measured values and 50% above polycrystals', and one in ten was off by a factor of 2."}, "notes": ["The crystal is taken as perfectly ordered, and any mixing of its elements on one kind of site, as in a solid solution, would usually lower the conductivity, and greatly if their masses differ widely.", "The conductivity is a mean over directions, for the perfect lattice as it is at 0 K, whether or not that survives to this temperature.", "The force constants were fitted to the forces in 78 randomly displaced supercells, with Born charges found by perturbation theory with r²SCAN.", "The strongest bonds set the cubic forces' share, which says little of a loosely held atom.", "The carriers' medians are weighted by the heat that each mode carries, and that of the free path needn't be the product of the other two. These medians follow whichever modes still carry the heat, so more scattering can raise them.", "Branches are counted from the lowest at each wavevector.", "The phonons' mesh has 405 wavevectors, and a listed mode's share of the heat is that of all its equivalent wavevectors together. The modes nearest Γ also stand for the longer waves that the mesh misses, so their shares, and those of the lowest frequencies, depend on the mesh.", "Tunnelling between branches is in the conductivity, and is left out of the shares of the heat and of the medians.", "Wavevectors q are in the reciprocal axes of the conventional cell.", "The vibrations are calculated without spin–orbit coupling, which can shift them with such heavy atoms.", "The remaining notes are on the crystal's structure and ground state.", "With spin–orbit coupling a gap in r²SCAN is usually too narrow, so it needn't be nearer the real one than the gap without."], "values": {"conductivity_W_per_m_K": 5.0, "conductivity_by_axis_W_per_m_K": {"a": 5.4, "b": 5.4, "c": 4.3}, "isotopically_pure_conductivity_W_per_m_K": 5.0, "conductivity_in_100_nm_grains_W_per_m_K": 3.8, "conductivity_by_axis_within_one_100_nm_grain_W_per_m_K": {"a": 4.1, "b": 4.1, "c": 3.1}, "frequency_below_which_heat_is_carried_in_100_nm_grains_cm-1": {"50%": 88, "90%": 306}, "percent_of_heat_by_the_lowest_three_branches_in_100_nm_grains": 43, "lattice_thermal_diffusivity_mm2_per_s": 2.0, "isochoric_heat_capacity_MJ_per_m3_K": 2.57, "heat_carriers": {"median_free_path_nm": 17, "median_speed_km_per_s": 2.4, "median_lifetime_ps": 8.4, "percent_of_heat_capacity_that_carries_half_the_heat": 1.7}, "frequency_below_which_heat_is_carried_cm-1": {"50%": 63, "90%": 266}, "percent_of_heat_by_frequency_cm-1": {"0 to 50": 30, "50 to 100": 36, "100 to 150": 13, "150 to 200": 7, "200 to 250": 4, "250 to 300": 3, "300 to 350": 2, "350 to 400": 1, "over 400": 5}, "percent_of_heat_by_branch": {"1": 21, "2": 18, "3": 17, "4": 2, "5": 5, "6": 3, "7 to 54": 35}, "modes_that_carry_the_most_heat": [{"branch": 3, "at": "q = (1/9, 0, 0)", "equivalent_wavevectors": 6, "frequency_cm-1": 54, "speed_km_per_s": 5.8, "lifetime_ps": 17, "percent_of_heat": 6.8}, {"branch": 2, "at": "q = (1/9, 0, 1/5)", "equivalent_wavevectors": 12, "frequency_cm-1": 34, "speed_km_per_s": 3.5, "lifetime_ps": 26, "percent_of_heat": 6.1}, {"branch": 1, "at": "q = (1/9, 0, 1/5)", "equivalent_wavevectors": 12, "frequency_cm-1": 33, "speed_km_per_s": 2.8, "lifetime_ps": 39, "percent_of_heat": 5.8}, {"branch": 3, "at": "q = (1/9, 0, 1/5)", "equivalent_wavevectors": 12, "frequency_cm-1": 63, "speed_km_per_s": 4.9, "lifetime_ps": 9.3, "percent_of_heat": 4.3}, {"branch": 3, "at": "q = (0, 0, 1/5)", "equivalent_wavevectors": 2, "frequency_cm-1": 36, "speed_km_per_s": 5.2, "lifetime_ps": 38, "percent_of_heat": 3.4}, {"branch": 1, "at": "q = (1/9, 0, 0)", "equivalent_wavevectors": 6, "frequency_cm-1": 22, "speed_km_per_s": 2.3, "lifetime_ps": 48, "percent_of_heat": 3.0}, {"branch": 2, "at": "q = (1/9, 0, 0)", "equivalent_wavevectors": 6, "frequency_cm-1": 32, "speed_km_per_s": 3.4, "lifetime_ps": 20, "percent_of_heat": 2.7}, {"branch": 1, "at": "q = (1/9, 0, 2/5)", "equivalent_wavevectors": 12, "frequency_cm-1": 42, "speed_km_per_s": 2.3, "lifetime_ps": 20, "percent_of_heat": 1.7}], "heat_capacity_weighted_anharmonic_linewidth_percent_of_frequency": 1.8, "cubic_forces_at_classical_thermal_displacements_percent_of_harmonic": 12, "four_phonon_percent_of_heat_carrying_phonons_scattering": 8, "tunnelling_percent_of_conductivity": 9}, "structure": {"cell": {"a": 5.015, "c": 9.937}, "sites": [["Bi", "2b", 0, 0, 0], ["Ga", "2c", "1/3", "2/3", 0.25], ["Se", "2d", "2/3", "1/3", 0.25], ["O", "12i", 0.0238, 0.3875, 0.6459]], "relaxed_in": "r²SCAN", "starting_structure": "a calculated one from the Alexandria database"}, "ground_state": {"method": "r²SCAN", "program": "dft", "energy_above_hull_meV_per_atom": 58, "magnetic_order": "none"}, "notes_on_the_results": {"notes": ["The conductivity would be 9% higher without four-phonon scattering, and 1% lower in the relaxation-time approximation.", "Our own correction for the longest sound waves, which phono3py's mesh samples poorly, gives 12% of the conductivity.", "The grains' walls are taken to scatter every phonon. The conductivity in grains includes 0.43 W/(m K) of tunnelling, which was calculated again with the walls' scattering added to the modes' widths. The values by axis within one grain include tunnelling.", "Tunnelling isn't calculated again for the mean values without four-phonon scattering and with one isotope of each element, but is held at 0.43 W/(m K).", "By the fitted force constants, the lowest optical mode at Γ is 75 cm⁻¹, moving the atoms mostly perpendicular to c, with 99% of its kinetic energy on Bi; and the lowest mode of the waves that double the cell, at M, is 43 cm⁻¹, moving the atoms mostly perpendicular to c, with 66% of its kinetic energy on Bi, 14% on Ga and 13% on O. A mode can be low because its atoms are heavy, so these shares needn't show which atom is held most loosely.", "A separate calculation of its harmonic spectrum, by frozen waves, found no imaginary mode at its own wavevectors.", "The remaining notes are on the crystal's structure and ground state.", "Without spin–orbit coupling, a wide gap in r²SCAN of an oxide of Bi is typically within about 10% of the measured edge of absorption."]}, "run_times": {"this_property": ["Drawing of randomly displaced supercells: 2 s on 4 vCPUs (AMD EPYC).", "r²SCAN single point, 76 runs: from 5 s (54 atoms, 2×2×2 k-mesh) to 33 s (90 atoms, 4 k-points) on 16 vCPUs, summing to 17 min.", "r²SCAN single point, 6 runs (54 atoms, 6 k-points): 16 to 19 s each on 4 vCPUs (AMD EPYC), summing to 1.8 min.", "r²SCAN DFPT permittivity and Born charges with their ground state (18 atoms, 75 k-points, further k-points of its own for the field's response): 21 s on 16 vCPUs (AMD EPYC).", "phono3py and FourPhonon, phonon Boltzmann transport with three-phonon scattering and randomly sampled four-phonon processes, after a fit of force constants to given forces (18 atoms, 405 three-phonon q-points): 4.6 min on 16 vCPUs (AMD EPYC).", "Together these used 6.0 vCPU-hours."]}}